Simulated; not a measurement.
{"material": "V₃Pt on AlN(10-10)", "family": "contacts to nitride semiconductors", "design": {"semiconductor": "AlN", "face": "(10-10)", "contact": "V3Pt"}, "name": "V₃Pt on AlN(10-10)", "semiconductor": "AlN", "semiconductor_face": "(10-10)", "contact": "V3Pt", "contact_structure": "relaxed from COD 1538794", "contact_space_group": "Pm-3n", "spin": "none, so any magnetic order is left out", "terminating_element": null, "segregated_element": null, "method": "Periodic cells of alternating semiconductor and contact, each with two interfaces and its own orientation of the contact, which takes the strain. The learned potential PET-MAD chose each cell's endings and arrangement. Our DFT code then relaxed all but the semiconductor's middle in r²SCAN (PAW, 480 eV). A barrier joins r²SCAN's Fermi level to the bulk's HSE06 band edges through the electrostatic potential in that middle, with spin–orbit coupling in the valence edge. It and the interface energy are means of the cell's two interfaces. The interface energy is against the bulk semiconductor and the strained contact, whose strain energy is the learned potential's, at the chemical potentials given, and against the pure element for any added atoms. A relaxation has settled once its forces are under 0.12 eV/Å and the next step promises under 0.03 eV, or once they are under 0.35 eV/Å and two steps have gained under 0.03 eV.", "check_against_measurements": {"summary": "This method failed its comparison with measurements on such contacts. Against published electron barriers of 13 contacts on GaN and AlN, it was 1.16 eV off (root mean square), though studies of n-type and p-type layers differ by more than that among themselves. Within one study, the difference between two contacts was 1.00 eV off, which is worse than the 0.42 eV of predicting none. AlGaN₂, BN, most compounds and interface energies are unchecked. That comparison came before the search was made to favour stoichiometric faces, and a rerun of most of its cases was still worse than predicting none. The calculated gaps of GaN and AlN are 3.15 and 5.61 eV, against a measured 3.43 (Liu et al., MRS Proceedings) and 6.02 (Physical Review B 82, 075208, 2010). So these values are this method's, and aren't known to be a real contact's.", "properties": {}}, "notes": ["with one cell, the barrier is that of the arrangement found, and another search could give a different one", "every interface is clean and at 0 K; the search lets the outer 3 to 4 Å of each crystal mix, which for a reactive metal can take up most or all of the contact, as that may be only 11 Å thick", "the search is short and can miss the lowest arrangement, and the barriers have no image lowering or band bending", "the k-mesh is shifted to leave out the zone's centre, so states at a band's very edge aren't sampled; a negative barrier means that the Fermi level lies in the band, and its size is rough", "VASP supplied the band edges' small steps from the k-mesh to the true extrema, and the spin–orbit shift"], "electron_barrier_eV": 2.46, "hole_barrier_eV": 3.15, "hse06_band_gap_eV": 5.61, "interface_energy_J_per_m2": 1.82, "values_are": "means over the cells", "cells_without_a_result": 0, "barrier_standard_error_eV": 0.27, "barrier_standard_error_is": "from the 0.27 eV by which such a contact's cells usually scatter", "chemical_potentials_against_the_elements_eV": {"Al": -1.63, "N": -1.63, "V": -0.32, "Pt": -0.97}, "cells": [{"contact_face": "(100)", "contact_strains_percent": [4.0, -2.6], "area_angstrom2": 46.3, "formula": "Al53N54Pt14V41", "electron_barrier_eV": 2.46, "hole_barrier_eV": 3.15, "interface_energy_J_per_m2": 1.82, "rough_electron_barriers_at_the_semiconductors_upper_and_lower_faces_from_the_field_in_its_middle_eV": [2.37, 2.54], "k_mesh": [6, 4, 1], "largest_force_eV_per_angstrom": 0.082, "relaxation_settled": true, "thickest_mixed_layer_angstrom": 0.0, "contact_atoms": 55, "contact_atoms_over_3.6_angstrom_from_the_semiconductors": 39, "structure_from_the_learned_potential": {"lattice_angstrom": [[0.0, 4.974, 0.0], [-9.318, 0.0, 0.0], [2.716, -2.493, 40.795]], "species": ["V", "V", "V", "V", "Pt", "Pt", "V", "V", "Pt", "Pt", "V", "V", "V", "V", "Al", "N", "N", "Al", "N", "Al", "Al", "Al", "N", "Al", "N", "N", "N", "N", "Al", "N", "Al", "Al", "N", "N", "N", "Al", "Al", "Al", "Al", "N", "Al", "N", "Al", "N", "Al", "N", "Al", "N", "Al", "N", "Al", "N", "Al", "N", "Al", "N", "Al", "N", "Al", "N", "Al", "N", "Al", "N", "Al", "N", "Al", "N", "Al", "N", "Al", "N", "Al", "N", "Al", "N", "Al", "N", "Al", "N", "Al", "N", "Al", "N", "Al", "N", "Al", "N", "Al", "N", "Al", "N", "Al", "N", "Al", "N", "Al", "N", "Al", "Al", "Al", "N", "N", "N", "Al", "N", "Al", "Al", "N", "N", "N", "Al", "N", "N", "Al", "Al", "Al", "Al", "N", "N", "N", "V", "V", "V", "V", "V", "Pt", "Pt", "V", "V", "Pt", "Pt", "V", "V", "V", "V", "V", "V", "V", "V", "V", "V", "Pt", "Pt", "V", "V", "Pt", "Pt", "V", "V", "V", "V", "V", "V", "V", "V", "V", "V", "Pt", "Pt", "V", "V"], "cartesian_positions_angstrom": [[-0.442, 1.804, -15.719], [-0.446, 4.237, -15.685], [-5.122, 1.774, -15.675], [-5.122, 4.247, -15.65], [-2.77, 3.004, -15.609], [-7.424, 3.01, -15.578], [-2.786, 0.51, -14.422], [-7.442, 0.508, -14.335], [-0.499, 0.558, -13.441], [-5.081, 0.534, -13.334], [-3.896, 2.994, -13.254], [-8.673, 2.985, -13.196], [-1.634, 3.014, -13.145], [-6.256, 2.955, -13.074], [-3.121, 0.095, -11.386], [-3.073, 3.102, -11.374], [-0.011, 3.09, -11.272], [-6.194, 0.051, -11.166], [-6.233, 3.106, -11.161], [-0.007, 5.006, -11.139], [-4.63, 2.489, -10.345], [-1.566, 2.491, -10.325], [-1.594, 0.609, -10.304], [-7.786, 2.484, -10.303], [-7.76, 0.603, -10.285], [-4.62, 0.607, -10.283], [-4.644, 3.081, -8.559], [-1.56, 3.084, -8.556], [-1.575, 4.982, -8.502], [-7.776, 3.082, -8.532], [-4.64, 4.979, -8.496], [-7.764, 4.977, -8.481], [-0.011, 0.596, -7.629], [-6.204, 0.596, -7.626], [-3.105, 0.601, -7.607], [-6.205, 2.495, -7.63], [-3.106, 2.494, -7.619], [-0.01, 2.494, -7.619], [-6.209, 0.013, -5.817], [-6.21, 3.087, -5.846], [-3.105, 0.012, -5.81], [-3.105, 3.088, -5.84], [-0.002, 0.013, -5.818], [-0.003, 3.088, -5.841], [-7.765, 2.501, -4.931], [-7.765, 0.602, -4.931], [-4.659, 2.501, -4.931], [-4.659, 0.602, -4.931], [-1.553, 2.501, -4.931], [-1.553, 0.602, -4.931], [-4.659, 0.014, -3.138], [-4.659, 3.089, -3.138], [-1.553, 0.014, -3.138], [-1.553, 3.089, -3.138], [-7.765, 0.014, -3.138], [-7.765, 3.089, -3.138], [-6.212, 2.501, -2.242], [-6.212, 0.602, -2.242], [-3.106, 2.501, -2.242], [-3.106, 0.602, -2.242], [0.0, 2.501, -2.242], [0.0, 0.602, -2.242], [-3.106, 0.014, -0.448], [-3.106, 3.089, -0.448], [0.0, 0.014, -0.448], [0.0, 3.089, -0.448], [-6.212, 0.014, -0.448], [-6.212, 3.089, -0.448], [-4.659, 2.501, 0.448], [-4.659, 0.602, 0.448], [-1.553, 2.501, 0.448], [-1.553, 0.602, 0.448], [-7.765, 2.501, 0.448], [-7.765, 0.602, 0.448], [-1.553, 0.014, 2.242], [-1.553, 3.089, 2.242], [-7.765, 0.014, 2.242], [-7.765, 3.089, 2.242], [-4.659, 0.014, 2.242], [-4.659, 3.089, 2.242], [-3.106, 2.501, 3.138], [-3.106, 0.602, 3.138], [0.0, 2.501, 3.138], [0.0, 0.602, 3.138], [-6.212, 2.501, 3.138], [-6.212, 0.602, 3.138], [0.0, 0.014, 4.931], [0.0, 3.089, 4.931], [-6.212, 0.014, 4.931], [-6.212, 3.089, 4.931], [-3.106, 0.014, 4.931], [-3.106, 3.089, 4.931], [-1.557, 2.5, 5.816], [-1.557, 0.602, 5.843], [-7.76, 2.5, 5.815], [-7.761, 0.602, 5.841], [-4.659, 2.501, 5.811], [-4.659, 0.603, 5.843], [-7.753, 4.982, 7.617], [-1.562, 4.982, 7.621], [-4.657, 4.983, 7.619], [-4.658, 3.091, 7.614], [-1.569, 3.083, 7.63], [-7.747, 3.084, 7.628], [0.001, 2.489, 8.467], [-9.314, 0.596, 8.514], [-6.187, 2.498, 8.505], [-3.129, 2.496, 8.507], [-6.198, 0.6, 8.559], [-3.119, 0.598, 8.563], [0.0, 3.091, 10.262], [-9.308, 4.969, 10.28], [-6.17, 3.103, 10.314], [-3.152, 3.099, 10.317], [-6.198, 4.999, 10.337], [-3.116, 4.998, 10.346], [-7.778, 2.519, 11.144], [-1.54, 2.521, 11.148], [-1.529, 0.618, 11.169], [-7.77, 0.615, 11.198], [-4.663, 0.645, 11.389], [-4.664, 2.624, 11.531], [-1.233, 0.449, 13.103], [-8.196, 0.454, 13.135], [-5.838, 0.541, 13.175], [-3.598, 0.543, 13.219], [-2.392, 3.045, 13.351], [-7.028, 3.046, 13.369], [-4.714, 2.977, 14.301], [-0.057, 2.97, 14.34], [-4.721, 0.505, 15.584], [-0.063, 0.514, 15.573], [-2.388, 1.756, 15.635], [-7.046, 1.754, 15.638], [-2.384, 4.265, 15.674], [-7.05, 4.27, 15.679], [-4.718, 2.997, 16.761], [-0.06, 3.001, 16.716], [-5.891, 0.514, 18.001], [-1.234, 0.512, 17.986], [-3.542, 0.512, 17.998], [-8.203, 0.51, 17.985], [-2.387, 2.992, 18.011], [-7.049, 2.992, 18.01], [-4.718, 3.0, 19.208], [-0.061, 3.001, 19.19], [-4.718, 0.513, 20.396], [-0.062, 0.513, 20.379], [-2.39, 1.762, 20.392], [-7.051, 1.761, 20.385], [-2.389, 4.235, 20.39], [-7.05, 4.236, 20.384], [-4.717, 3.001, 21.582], [-0.063, 3.001, 21.578], [-5.884, 0.514, 22.79], [-1.236, 0.514, 22.781], [-3.54, 0.512, 22.79], [-8.2, 0.514, 22.76], [-2.393, 2.996, 22.776], [-7.044, 2.995, 22.756], [-4.721, 3.004, 24.075], [-0.062, 3.002, 24.021]]}, "structure_relaxed_in_r2scan": {"lattice_angstrom": [[0.0, 4.974, 0.0], [-9.318, 0.0, 0.0], [2.834, -2.451, 40.756]], "species": ["V", "V", "V", "V", "Pt", "Pt", "V", "V", "Pt", "Pt", "V", "V", "V", "V", "Al", "N", "N", "Al", "N", "Al", "Al", "Al", "N", "Al", "N", "N", "N", "N", "Al", "N", "Al", "Al", "N", "N", "N", "Al", "Al", "Al", "Al", "N", "Al", "N", "Al", "N", "Al", "N", "Al", "N", "Al", "N", "Al", "N", "Al", "N", "Al", "N", "Al", "N", "Al", "N", "Al", "N", "Al", "N", "Al", "N", "Al", "N", "Al", "N", "Al", "N", "Al", "N", "Al", "N", "Al", "N", "Al", "N", "Al", "N", "Al", "N", "Al", "N", "Al", "N", "Al", "N", "Al", "N", "Al", "N", "Al", "N", "Al", "N", "Al", "Al", "Al", "N", "N", "N", "Al", "N", "Al", "Al", "N", "N", "N", "Al", "N", "N", "Al", "Al", "Al", "Al", "N", "N", "N", "V", "V", "V", "V", "V", "Pt", "Pt", "V", "V", "Pt", "Pt", "V", "V", "V", "V", "V", "V", "V", "V", "V", "V", "Pt", "Pt", "V", "V", "Pt", "Pt", "V", "V", "V", "V", "V", "V", "V", "V", "V", "V", "Pt", "Pt", "V", "V"], "cartesian_positions_angstrom": [[-0.52, 1.788, -15.708], [-0.523, 4.215, -15.69], [-5.206, 1.774, -15.676], [-5.203, 4.215, -15.663], [-2.863, 2.985, -15.592], [-7.515, 2.986, -15.551], [-2.865, 0.5, -14.399], [-7.527, 0.486, -14.316], [-0.573, 0.524, -13.473], [-5.162, 0.503, -13.41], [-3.968, 2.98, -13.217], [-8.764, 2.962, -13.149], [-1.704, 3.006, -13.23], [-6.324, 2.941, -13.082], [-3.132, 0.105, -11.404], [-3.084, 3.1, -11.368], [0.014, 3.103, -11.209], [-6.19, 0.065, -11.199], [-6.218, 3.116, -11.157], [0.003, 5.016, -11.174], [-4.633, 2.499, -10.337], [-1.559, 2.498, -10.338], [-1.597, 0.614, -10.317], [-7.767, 2.491, -10.299], [-7.754, 0.612, -10.282], [-4.617, 0.619, -10.278], [-4.644, 3.089, -8.537], [-1.563, 3.088, -8.546], [-1.574, 4.99, -8.529], [-7.766, 3.087, -8.51], [-4.642, 4.986, -8.512], [-7.762, 4.982, -8.501], [-0.011, 0.597, -7.627], [-6.204, 0.596, -7.618], [-3.102, 0.601, -7.604], [-6.202, 2.496, -7.629], [-3.105, 2.495, -7.624], [-0.008, 2.497, -7.629], [-6.21, 0.013, -5.827], [-6.21, 3.088, -5.833], [-3.105, 0.012, -5.822], [-3.105, 3.088, -5.831], [-0.004, 0.013, -5.83], [-0.004, 3.087, -5.835], [-7.765, 2.501, -4.931], [-7.765, 0.602, -4.931], [-4.659, 2.501, -4.931], [-4.659, 0.602, -4.931], [-1.553, 2.501, -4.931], [-1.553, 0.602, -4.931], [-4.659, 0.014, -3.138], [-4.659, 3.089, -3.138], [-1.553, 0.014, -3.138], [-1.553, 3.089, -3.138], [-7.765, 0.014, -3.138], [-7.765, 3.089, -3.138], [-6.212, 2.501, -2.242], [-6.212, 0.602, -2.242], [-3.106, 2.501, -2.242], [-3.106, 0.602, -2.242], [0.0, 2.501, -2.242], [0.0, 0.602, -2.242], [-3.106, 0.014, -0.448], [-3.106, 3.089, -0.448], [0.0, 0.014, -0.448], [0.0, 3.089, -0.448], [-6.212, 0.014, -0.448], [-6.212, 3.089, -0.448], [-4.659, 2.501, 0.448], [-4.659, 0.602, 0.448], [-1.553, 2.501, 0.448], [-1.553, 0.602, 0.448], [-7.765, 2.501, 0.448], [-7.765, 0.602, 0.448], [-1.553, 0.014, 2.242], [-1.553, 3.089, 2.242], [-7.765, 0.014, 2.242], [-7.765, 3.089, 2.242], [-4.659, 0.014, 2.242], [-4.659, 3.089, 2.242], [-3.106, 2.501, 3.138], [-3.106, 0.602, 3.138], [0.0, 2.501, 3.138], [0.0, 0.602, 3.138], [-6.212, 2.501, 3.138], [-6.212, 0.602, 3.138], [0.0, 0.014, 4.931], [0.0, 3.089, 4.931], [-6.212, 0.014, 4.931], [-6.212, 3.089, 4.931], [-3.106, 0.014, 4.931], [-3.106, 3.089, 4.931], [-1.557, 2.5, 5.827], [-1.557, 0.601, 5.834], [-7.761, 2.5, 5.827], [-7.76, 0.601, 5.834], [-4.659, 2.5, 5.822], [-4.659, 0.601, 5.836], [-7.754, 4.985, 7.627], [-1.565, 4.985, 7.628], [-4.658, 4.983, 7.628], [-4.659, 3.089, 7.609], [-1.57, 3.084, 7.622], [-7.748, 3.085, 7.622], [-0.0, 2.499, 8.49], [-9.318, 0.606, 8.493], [-6.188, 2.501, 8.528], [-3.13, 2.501, 8.528], [-6.197, 0.604, 8.548], [-3.121, 0.604, 8.549], [-0.002, 3.113, 10.261], [-9.318, 4.987, 10.279], [-6.175, 3.115, 10.309], [-3.148, 3.114, 10.308], [-6.204, 5.003, 10.347], [-3.117, 5.003, 10.35], [-7.776, 2.55, 11.176], [-1.546, 2.552, 11.178], [-1.532, 0.641, 11.154], [-7.787, 0.64, 11.159], [-4.662, 0.654, 11.388], [-4.661, 2.633, 11.566], [-1.228, 0.49, 13.09], [-8.132, 0.492, 13.098], [-5.809, 0.55, 13.209], [-3.557, 0.549, 13.216], [-2.381, 3.057, 13.396], [-6.974, 3.056, 13.401], [-4.679, 3.021, 14.345], [-0.021, 2.998, 14.291], [-4.682, 0.537, 15.574], [-0.024, 0.535, 15.52], [-2.347, 1.77, 15.627], [-7.017, 1.769, 15.629], [-2.34, 4.302, 15.666], [-7.024, 4.303, 15.666], [-4.684, 3.017, 16.744], [-0.024, 3.016, 16.686], [-5.854, 0.538, 17.985], [-1.19, 0.54, 17.96], [-3.512, 0.537, 17.984], [-8.178, 0.54, 17.961], [-2.35, 3.02, 17.999], [-7.018, 3.02, 17.998], [-4.684, 3.024, 19.187], [-0.026, 3.028, 19.166], [-4.684, 0.538, 20.379], [-0.028, 0.54, 20.352], [-2.358, 1.783, 20.363], [-7.013, 1.783, 20.358], [-2.354, 4.266, 20.363], [-7.016, 4.266, 20.358], [-4.687, 3.027, 21.556], [-0.026, 3.024, 21.549], [-5.847, 0.539, 22.766], [-1.201, 0.539, 22.748], [-3.52, 0.538, 22.768], [-8.176, 0.54, 22.742], [-2.36, 3.024, 22.728], [-7.012, 3.024, 22.718], [-4.687, 3.02, 24.047], [-0.027, 3.022, 23.983]]}}], "notes_on_the_results": {"known_limit": "This design's search didn't favour stoichiometric faces.", "notes": ["the chemical potentials given are in the middle of the range that the two crystals allow; the search could add or remove atoms at those, as if from a reservoir, and the interface energy includes what that gained; had the two crystals been their only source, with pure elements left over, the same cells would give about 2.2 J/m², or less if those elements reacted in turn"]}, "run_times": ["structure search with the learned potential PET-MAD (162 atoms): 1,018 s on 16 vCPUs (AMD EPYC).", "r²SCAN relaxation in our DFT code (162 atoms): 372 s on 16 vCPUs (Intel Xeon).", "r²SCAN single point in our DFT code (162 atoms): 1,139 s on 16 vCPUs (AMD EPYC)."]}